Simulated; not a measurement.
{"property": "how strain changes a hop's barrier", "host": "zinc-blende BN", "formula": "BN", "defect": "an interstitial Fe", "symbol": "Fe_i", "method": "Plane-wave PAW DFT, in a supercell of 256 sites with one k-point away from Γ, Gaussian smearing of 0.01 eV and no symmetry, at 0 K and without vibrations, dispersion or spin–orbit coupling. The starts are the lowest form and the highest saddle of the lowest path for long-range travel that a search with elastic bands had found in r²SCAN, without strain and with an older build. r²SCAN relaxed the atoms to 0.005 eV/Å without strain, and to 0.01 at each strain of the series. The saddle, to twice those forces, came from a minimum-mode search that tested its curvature and order once but not its ends, and was mostly followed by relaxations across that mode and our own Newton steps along it. HSE06, PBEsol and DD-r²SCAN each moved the atoms again, without strain. Each method has its own lattice and elastic constants, and its cutoff's middle is 570 eV in r²SCAN, 510 eV in HSE06, 510 eV in PBEsol and 570 eV in DD-r²SCAN. DD-r²SCAN is a dielectric-dependent global hybrid on r²SCAN, whose 22.4% of exact exchange is the inverse of r²SCAN's optical permittivity. Each relaxed cell was searched for lower electronic states. A strained one starts from the unstrained structure and magnetic order, so another form may come lower under strain. Dipoles come from the stress less the perfect supercell's, averaged over the defect's own symmetry. Charged formation energies have Kumagai and Oba's correction, with r²SCAN's static permittivity and its slope in the strain. Their dipoles take the band edge's own slope, in place of the program's estimated offset. A barrier is a plain difference of energies.", "known_error": "This kind missed its check against measurements. The main methods missed five measured migration volumes, all small, by 93% of their mean size on average. Only one was in a host with a gap, germanium, where r²SCAN has the right sign but over twice the size. No saddle's anisotropy was checked. A migration volume can depend on the supercell's size, mostly in oxides and Ge. In r²SCAN a larger supercell changed 13 of 77 migration volumes by over 10% and 0.5 Å³, with a median of 19% among those. Ten of them were among the 32 in oxides, and two among the five in Ge.", "definitions": "Strain and stress are positive in tension. The conventional cell's a lies along x and its b in the plane of x and y, and tensors are listed as xx, yy, zz, yz, xz and xy. The elastic dipole is minus the formation energy's slope in the strain, with the atoms' chemical potentials fixed. The relaxation volume is that energy's slope in the pressure, where 1 Å³ is 6.24 meV/GPa. It's the crystal's change of volume at a fixed number of sites. An atom's listed neighbours are only its nearest, and may leave out bonds that are over about a tenth longer. A charged defect's values depend on where its electrons go, and have the Fermi level tied to the valence band's top unless they name the conduction band. Where a strain splits either edge, dipoles and slopes take its mean. The barrier is the saddle's energy over the lowest form's, which needn't lie beside it, and leaves out the defect's formation. The migration dipole is the saddle's less the mean over the lowest form's orientations, and a positive migration volume means that pressure raises the barrier. Under biaxial strain the crystal is a film on the named plane with a free face, and under uniaxial stress a bar along the named direction with free sides, both by linear elasticity. Slopes are for the printed orientation under each equivalent plane or direction. The series takes at each sign the one that lowers the energy most, as if the defect could turn, and does so for the form and the saddle separately, so it gives the easiest copy of this hop, which needn't be enough for long-range travel. The barrier's slopes hold only while a strain splits the lowest form's orientations by less than kT.", "notes": ["Another saddle on the path lay within 0.15 eV of this one, and could become the highest under strain.", "This charge needn't be the stable one at a given Fermi level.", "HSE06 has no value for the saddle, since its spin was shared out differently.", "DD-r²SCAN has no value for the saddle, since its spin was shared out differently.", "In r²SCAN the search for lower electronic states lowered the saddle by 0.03 eV, and the values are for that lower state.", "At some strains the program doubted the state or energy of the saddle (changed_orbitals).", "The series has no value for the saddle at any strain, since its run didn't start in the same electronic state."], "host_crystal": {"space_group": "F-43m", "a_b_c_Å": {"r²SCAN": [3.61, 3.61, 3.61], "HSE06": [3.596, 3.596, 3.596], "PBEsol": [3.606, 3.606, 3.606], "DD-r²SCAN": [3.592, 3.592, 3.592]}, "volume_per_atom_Å3": {"r²SCAN": 5.88, "HSE06": 5.81, "PBEsol": 5.86, "DD-r²SCAN": 5.79}, "bulk_modulus_GPa": {"r²SCAN": 390, "HSE06": 404, "PBEsol": 386, "DD-r²SCAN": 411}, "elastic_constants_in_r²SCAN_GPa": {"C11": 823, "C12": 174, "C44": 467}, "band_gap_eV": {"r²SCAN": 5.0, "HSE06": 5.8, "PBEsol": 4.29, "DD-r²SCAN": 6.7}, "gap_under_pressure_meV_per_GPa": {"r²SCAN": 3.3, "HSE06": 3.3, "PBEsol": 2.7, "DD-r²SCAN": 3.8}}, "lowest_form": {"charge": 2, "net_spin_μB": 0, "structure_in_r²SCAN": {"point_group_within_0.04_Å": "3", "in_words": "One Fe lies between the sites, with 4 B at 1.82 to 1.83 Å and 6 N at 1.89 to 1.92 Å. The host's other largest moves are B by 0.35 Å, B by 0.35 Å and B by 0.35 Å.", "nearest_atoms_Å": ["Fe 0.00 0.00 0.00", "B 1.05 1.05 -1.05", "B 1.17 -0.83 1.13", "B -1.13 1.17 0.83", "B -0.83 -1.13 -1.17", "N -1.88 0.14 0.03", "N -0.03 -1.88 -0.14", "N 0.14 -0.03 1.88", "N 1.92 0.05 -0.01", "N 0.01 1.92 -0.05", "N 0.05 0.01 -1.92"]}, "Bader_charges_and_volumes_in_r²SCAN": "Fe +0.75 e and 6.4 Å³; the perfect host's B +2.26 e and 1.5 Å³; the perfect host's N -2.26 e and 10.3 Å³", "elastic_dipole_eV": {"r²SCAN": [34.7, 34.7, 34.7, 4.1, 4.1, -4.1], "HSE06": [34.2, 34.2, 34.2, 3.3, 3.3, -3.3], "PBEsol": [33.7, 33.7, 33.7, 4.0, 4.0, -4.0], "DD-r²SCAN": [34.3, 34.3, 34.3, 2.8, 2.8, -2.8]}, "relaxation_volume_Å3": {"r²SCAN": 14.2, "HSE06": 13.6, "PBEsol": 14.0, "DD-r²SCAN": 13.4}, "relaxation_volume_with_the_Fermi_level_at_the_conduction_band_Å3": {"r²SCAN": 15.3, "HSE06": 14.6, "PBEsol": 14.9, "DD-r²SCAN": 14.6}}, "saddle": {"charge": 2, "net_spin_μB": 0, "structure_in_r²SCAN": {"point_group_within_0.04_Å": "1", "in_words": "One Fe lies between the sites, with 2 N at 1.67 to 1.70 Å, 1 B at 1.67 Å, 2 B at 1.95 to 1.98 Å, 1 N at 2.00 Å, 1 N at 2.15 Å and 2 B at 2.35 to 2.37 Å. One B has 2 N at 1.36 to 1.45 Å and 1 Fe at 1.67 Å, and lies 0.59 Å from a site of B, which in the perfect crystal has 4 neighbours at a mean 1.56 Å. The host's other largest moves are N by 0.37 Å and N by 0.36 Å.", "nearest_atoms_Å": ["B -0.18 -0.20 -0.79", "Fe 0.18 0.20 0.79", "N -1.08 -1.10 -1.28", "N 0.80 0.79 -1.18", "N -1.29 1.00 0.78", "N 1.03 -1.27 0.80", "B -0.11 1.91 1.70", "B 1.91 -0.16 1.67", "N 0.84 0.83 2.57", "B -2.01 -0.06 1.62", "B -0.04 -2.00 1.62"]}, "Bader_charges_and_volumes_in_r²SCAN": "Fe +0.65 e and 7.3 Å³; B +2.03 e and 2.0 Å³", "elastic_dipole_eV": {"r²SCAN": [41.6, 40.8, 40.4, 8.1, 8.1, -14.1], "PBEsol": [40.5, 38.8, 37.2, 7.7, 8.4, -11.0]}, "relaxation_volume_Å3": {"r²SCAN": 16.8, "PBEsol": 16.1}, "relaxation_volume_with_the_Fermi_level_at_the_conduction_band_Å3": {"r²SCAN": 17.9, "PBEsol": 17.0}}, "hop": {"largest_moves_between_its_ends": "Fe by (-1.0, -0.5, 0.4) Å", "barrier_eV": {"r²SCAN": 3.56, "PBEsol": 3.46}, "migration_dipole_eV": {"r²SCAN": [6.9, 6.1, 5.7, 8.1, 8.1, -14.1], "PBEsol": [6.8, 5.0, 3.5, 7.7, 8.4, -11.0]}, "migration_volume_Å3": {"r²SCAN": 2.6, "PBEsol": 2.1}, "slopes_of_the_barrier": {"meV_per_%_of_biaxial_strain": {"(0 0 1)": {"r²SCAN": -106, "PBEsol": -103}, "(0 1 0)": {"r²SCAN": -100, "PBEsol": -80}, "(1 0 0)": {"r²SCAN": -88, "PBEsol": -54}}, "meV_per_%_of_strain_under_uniaxial_stress": {"[1 1 0]": {"r²SCAN": 87, "PBEsol": 57}, "[1 -1 0]": {"r²SCAN": -193, "PBEsol": -161}, "[1 0 -1]": {"r²SCAN": 30, "PBEsol": 43}, "[0 1 1]": {"r²SCAN": -125, "PBEsol": -104}, "[0 1 -1]": {"r²SCAN": 36, "PBEsol": 49}, "[1 0 1]": {"r²SCAN": -131, "PBEsol": -123}}}, "classical_rates_with_an_assumed_prefactor_of_1e13_per_s": {"at_400_°C": {"log10_of_hops_per_s": {"r²SCAN": -13.7, "PBEsol": -12.9}, "factor_at_1_GPa_of_pressure": {"r²SCAN": 0.76, "PBEsol": 0.8}, "range_of_the_methods_in_decades": 0.8}}}, "agreement_of_the_methods": "Each of the defect's volumes and slopes has 2 to 4 methods. Of the 14 that aren't close to zero, they agree on every sign, and their range is a median 17% of the largest size.", "series_in_r²SCAN": {"hydrostatic_pressure": {"volume_change_%": [-1.5, 0.0, 1.5], "pressure_GPa": [6.04, 0.0, -5.69], "lowest_form": {"mean_distance_from_Fe_to_its_4_nearest_B_Å": [1.812, 1.824, 1.836]}, "saddle": {"mean_distance_from_Fe_to_its_2_nearest_N_Å": [null, 1.685, null]}, "barrier_eV": [null, 3.564, null]}, "biaxial_strain_on_(0 0 1)_unless_another_is_named": {"strain_%": [-2.0, -1.0, 0.0, 1.0, 2.0], "stress_GPa": [-19.91, -9.59, 0.0, 8.9, 17.17], "volume_change_per_unit_strain": 1.58, "lowest_form": {"mean_distance_from_Fe_to_its_4_nearest_B_Å": [1.799, 1.812, 1.824, 1.836, 1.849]}, "saddle": {"mean_distance_from_Fe_to_its_2_nearest_N_Å": [null, null, 1.685, null, null]}, "barrier_eV": [null, null, 3.564, null, null]}, "uniaxial_stress_along_[1 1 0]_unless_another_is_named": {"strain_%": [-1.0, 0.0, 1.0], "stress_GPa": [-9.6, 0.0, 8.99], "volume_change_per_unit_strain": 0.79, "lowest_form": {"direction": ["[1 1 0]", null, "[1 -1 0]"], "mean_distance_from_Fe_to_its_4_nearest_B_Å": [1.826, 1.824, 1.839]}, "saddle": {"mean_distance_from_Fe_to_its_2_nearest_N_Å": [null, 1.685, null]}, "barrier_eV": [null, 3.564, null]}}, "run_times": ["r²SCAN relaxation and search for lower states of the perfect supercell, in the DFT code (256 atoms): 100 s on 8 vCPUs (AMD EPYC).", "r²SCAN relaxation and search for lower states, in the DFT code (257 atoms): 997 s on 8 vCPUs (Intel Xeon).", "r²SCAN relaxations and searches for lower states under strain of the perfect supercell, in the DFT code, 5 runs (256 atoms): 153 to 431 s each on 8 vCPUs (AMD EPYC).", "r²SCAN relaxations and searches for lower states under strain, in the DFT code (257 atoms): 2,415 s on 8 vCPUs (AMD EPYC 9755).", "r²SCAN saddle search and search for lower states, in the DFT code (257 atoms): 2,406 s on 8 vCPUs (AMD EPYC).", "r²SCAN saddle searches and searches for lower states under strain, in the DFT code (257 atoms): 29,622 s on 8 vCPUs (AMD EPYC).", "HSE06 relaxation and search for lower states of the perfect supercell, in the DFT code (256 atoms): 29 s on one H200.", "HSE06 relaxation and search for lower states, in the DFT code (257 atoms): 40 s on one H100.", "HSE06 saddle search and search for lower states, in the DFT code (257 atoms): 233 s on one H100.", "PBEsol relaxation and search for lower states of the perfect supercell, in the DFT code (256 atoms): 63 s on 8 vCPUs (AMD EPYC).", "PBEsol relaxation and search for lower states, in the DFT code (257 atoms): 117 s on 8 vCPUs (AMD EPYC 9755).", "PBEsol saddle search and search for lower states, in the DFT code (257 atoms): 449 s on 8 vCPUs (AMD EPYC 9755).", "DD-r²SCAN relaxation and search for lower states of the perfect supercell, in the DFT code (256 atoms): 29 s on one H200.", "DD-r²SCAN relaxation and search for lower states, in the DFT code (257 atoms): 55 s on one H100.", "DD-r²SCAN saddle search and search for lower states, in the DFT code (257 atoms): 358 s on one H100."]}